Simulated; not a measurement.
{"formula": "SrHfS3", "space_group": "P2_1/m", "property": "refractive index and optical absorption", "method": {"name": "r²SCAN by independent particles, moved to HSE06's gap, without excitons, local fields, phonons or spin–orbit coupling", "program": "dft", "known_error": "In our tests on 54 crystals with direct gaps over 1.2 eV, it missed the refractive index measured below the gap by 3% on average, while Abbe numbers were about a quarter too high, and absorption near the edge was often only half the measured."}, "notes": ["The onsets share the error of HSE06's gap. In our tests on 150 semiconductors to which it gave 1 to 4 eV, HSE06 missed the measured gap by 0.3 eV on average, and was up to about 1 eV too narrow in ionic ones.", "The remaining notes are on the crystal's structure and ground state.", "The gap in r²SCAN is typically 20 to 30% too narrow, by our tests."], "caution": "Some of these results are doubtful; see the notes after them.", "values": {"refractive_index_at_long_wavelengths": 2.45, "electronic_permittivity": 6.01, "refractive_index_at_589_nm": 2.66, "refractive_index_at_589_nm_by_polarisation": {"nearly perpendicular to the bc plane": 2.5, "at 5° from c": 2.72, "along b": 2.76}, "birefringence_at_long_wavelengths": 0.171, "birefringence_at_589_nm": 0.253, "abbe_number": null, "onset_of_direct_absorption_at_1_per_μm_eV": 2.33, "onset_above_band_gap_eV": 0.51, "onset_of_direct_absorption_at_10_per_μm_eV": 3.28, "direct_absorption_at_589_nm_per_μm": 0.032, "efficiency_of_an_ideal_solar_cell_0.5_μm_thick_by_direct_absorption_percent": 12.3}, "structure": {"cell": {"a": 7.325, "b": 3.79, "c": 9.192, "beta": 106.34}, "sites": [["Sr", "2e", 0.2487, 0.25, 0.1826], ["Hf", "2e", 0.8119, 0.25, 0.3252], ["S", "2e", 0.4168, 0.25, 0.6724], ["S", "2e", 0.8063, 0.25, 0.065], ["S", "2e", 0.9257, 0.25, 0.6259]], "relaxed_in": "r²SCAN", "starting_structure": "a calculated one from the Alexandria database"}, "ground_state": {"method": "r²SCAN", "program": "dft", "energy_above_hull_meV_per_atom": 68, "magnetic_order": "none"}, "notes_on_the_results": {"notes": ["Every transition is moved up by 0.51 eV, which makes the least direct gap 1.85 eV, as in HSE06. The band gap in HSE06 is 1.82 eV, and without phonons nothing is absorbed between the two.", "The transition across r²SCAN's least direct gap, at Γ, is forbidden or nearly so: its Kane energy 2|p|²/m is under 0.01 eV. The first transition at that point whose mean Kane energy is 1 eV or more lies 1.43 eV higher.", "Direct absorption that is under 1 per μm, but can still matter in a thick piece, begins at the least direct gap of 1.85 eV.", "Some polarisation reaches 1 per μm at 2.21 eV, and at 2.57 eV all of them do, a spread of 0.36 eV. The first polarisation lies at 36° from a and the last at 51° from a, 86° apart. In between, the strongest absorption falls back to 1.1 per μm, at 2.28 eV.", "Up to 9 eV, the mean ε₂, smoothed by 0.1 eV, has peaks of 8.3 at 4.1 eV and 7.0 at 6.6 eV.", "Light of 589 nm lies above the direct gap, so the index there is the real part of a complex one, which we haven't tested and which can change fast with the wavelength. The mean index rises by 0.1845 from 656 to 486 nm, for an Abbe number of 9.0, which doesn't count, since the crystal absorbs at or near those wavelengths.", "Sunlight (AM1.5G) offers 19.0 mA/cm² above the band gap of 1.82 eV, of which a film 500 nm thick on a mirror, with no reflection at its front, absorbs 8.9. With only the radiative loss of a perfect absorber with that gap, a film's efficiency would be 12.3%.", "The remaining notes are on the crystal's structure and ground state.", "The crystal lies 68 meV per atom above another structure of this formula, one from OQMD in space group Pnma."]}, "run_times": {"this_property": ["HSE06 single point with band energies (10 atoms, 70 k-points, bands at 4 k-points): 51 s on 16 vCPUs (Intel Xeon).", "r²SCAN single point with independent-particle optics (10 atoms, 60 k-points, 30-point k-mesh for the optics, 120 bands, k·p interpolation between the k-points): 86 s on 4 vCPUs (Intel Xeon).", "r²SCAN single point with independent-particle optics (10 atoms, 60 k-points, 1 k-point for the optics, 36 empty bands): 20 s on 4 vCPUs (Intel Xeon).", "Together these used 21 vCPU-minutes."]}}